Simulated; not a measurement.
{"formula": "MgCdSn2As4", "space_group": "I-4", "property": "point defect", "of": {"defect": "Li on Cd's site"}, "method": {"name": "r²SCAN+rVV10 supercell at one k-point, searched from several starting structures in PBEsol, corrected for its size, and set against HSE06's band edges", "program": "VASP 6.6.1, with our DFT code for the band edges and the permittivity, and pydefect 0.10.1 for the correction", "known_error": "Twenty-four acceptors' levels were 0.26 eV from measured ones on average, and mostly too deep; formation energies were 0.5 eV off for Schottky and Frenkel pairs, nearly all in halides, and a like calculation of neutral oxygen vacancies was 0.8 eV off."}, "notes": ["Charges from +1 to −1 were calculated, in a supercell of 48 atoms whose images lie 11.3 Å apart. There, at one mean-value k-point, away from Γ, VASP relaxed eight defect structures with PBEsol, and then, with r²SCAN+rVV10, the best at each charge that the defect held. A relaxation stops, often at its first step in the second functional, once it is predicted to gain under 4 meV more in the first or 8 meV in the second, and that gain is counted. One that runs out of steps may have up to 50 meV left. The size correction (after Kumagai and Oba) uses a static permittivity of 13.8 to 14.3 by axis.", "Only the nearest neighbours are listed, so longer bonds may be left out."], "caution": "The crystal's structure or ground state is in some doubt; see the notes after the results.", "structure": {"cell": {"a": 6.094, "c": 11.909}, "sites": [["Mg", "2a", 0, 0, 0], ["Cd", "2c", 0, 0.5, 0.25], ["Sn", "2b", 0, 0, 0.5], ["Sn", "2d", 0, 0.5, 0.75], ["As", "8g", 0.2469, 0.2521, 0.8765]], "relaxed_in": "r²SCAN+rVV10", "starting_structure": "a calculated one from the Open Quantum Materials Database"}, "values": {"host_band_gap_eV": 0.84, "stable_charges": [0, -1], "transition_levels": [{"charges": "0/-1", "above_valence_band_eV": 0.02, "below_conduction_band_eV": 0.82, "kind": "shallow acceptor"}], "formation_energy_with_fermi_level_at_valence_band_top_eV": {"0": 0.95, "-1": 0.97}, "formation_energy_with_fermi_level_in_mid_gap_eV": 0.55, "growth_for_these_energies": {"favours_the_defect": "most", "chemical_potentials_from_elements_at_0_K_eV": {"Li": -1.23, "Cd": -0.52}, "in_equilibrium_with": ["solid CdSnAs₂ from the Materials Project", "solid MgSnAs₂ from the Materials Project", "solid SnAs from the Materials Project", "solid SnAs₃ (structure by analogy)", "solid LiMgAs from the Materials Project"]}}, "ground_state": {"method": "r²SCAN+rVV10", "program": "our DFT code", "energy_above_hull_meV_per_atom": 0, "magnetic_order": "none"}, "notes_on_the_results": {"notes": ["Aligned by the mean electrostatic potential, HSE06's valence-band top lies 0.16 eV below r²SCAN+rVV10's, and its conduction-band bottom 0.15 eV above r²SCAN+rVV10's, whose gap is 0.53 eV with the supercell's settings. These values leave out spin–orbit coupling, which narrows the ground state's gap by 0.08 eV. Unless it is said below, a deep level stays put while those edges move, so its depth changes by that edge's shift.", "The level (0/−1) is shallow: no deeper state of its hole was found by a search that began in PBEsol, and a hydrogen-like model with a calculated band mass of 0.29 free-electron masses binds it by roughly 0.02 eV.", "At a charge of −1, it has 4 As at 2.52 Å, where Cd had 4 As at 2.65 Å.", "The remaining notes are on the crystal's structure and ground state.", "At its size, the gap in r²SCAN+rVV10 is typically 20 to 40% too narrow, by our tests, and can be under half the real one."]}, "run_times": {"this_property": ["Our DFT code, r²SCAN single point, 2 runs (8 atoms): 11 s (4×4×4 k-mesh) and 19 s (200 k-points) on 4 vCPUs (AMD EPYC).", "Our DFT code, r²SCAN single point with band energies, 3 runs (8 atoms, 5×5×5 k-mesh): from 12 s (bands at 3 k-points) to 30 s (bands at 97 k-points) on 4 vCPUs (AMD EPYC), summing to 56 s.", "Our DFT code, HSE06 single point (8 atoms, 75 k-points): 43 s on 16 vCPUs (AMD EPYC).", "Our DFT code, r²SCAN DFPT Γ-point phonons, permittivity and Born charges with their ground state (8 atoms, 200 k-points, further k-points of its own for the field's response): 2.8 min on 16 vCPUs (AMD EPYC).", "pydefect, finite-size charge corrections, 7 runs: 2 to 3 s each on 4 vCPUs, summing to 20 s.", "Its runs, timed or not, include those on the perfect crystal, and any on an element, but not those behind its hull of competing phases."]}}